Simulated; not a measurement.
{"formula": "InAl3P4", "space_group": "P-43m", "property": "point defect", "of": {"defect": "In vacancy"}, "method": {"name": "r²SCAN supercell at one k-point, searched from several starting structures in PBEsol, corrected for its size, and set against HSE06's band edges, with the energies of the states that are stable or nearly so from a larger supercell of 96 atoms", "program": "VASP 6.6.1, with our DFT code for the band edges and the permittivity, and pydefect 0.10.1 for the correction", "known_error": "This sort of defect wasn't checked systematically, but donors' levels deeper than 0.1 eV were 0.4 eV from measured ones on average, and anion vacancies' 0.6 eV, and localised holes were up to 0.8 eV too deep; formation energies were 0.5 eV off for Schottky and Frenkel pairs, nearly all in halides, and a like calculation of neutral oxygen vacancies was 0.8 eV off; those tests had no larger supercell."}, "notes": ["At a charge of −1 or above, the vacancy's holes can bond the anions around it in many ways. So further starting structures brought those anions together, or moved one towards the empty site. The most promising new structures, if any, were also relaxed in r²SCAN, and count where it finds them clearly lower. A still lower one isn't ruled out.", "The remaining notes are on the crystal's structure and ground state.", "The gap in r²SCAN is typically 20 to 30% too narrow, by our tests."], "caution": "Some of these results are doubtful; see the notes after them.", "values": {"host_band_gap_eV": 2.41, "stable_charges": [3, 0, -1, -2, -3], "further_charges_may_be_stable": true, "transition_levels": [{"charges": "+3/0", "above_valence_band_eV": 0.9, "below_conduction_band_eV": 1.51}, {"charges": "0/-1", "above_valence_band_eV": 0.96, "below_conduction_band_eV": 1.45}, {"charges": "-1/-2", "above_valence_band_eV": null, "below_conduction_band_eV": null}, {"charges": "-2/-3", "above_valence_band_eV": 1.83, "below_conduction_band_eV": 0.58, "kind": "hole localised at the defect"}], "formation_energy_with_fermi_level_at_valence_band_top_eV": {"+3": 1.18, "+2": 2.14, "+1": 3.03, "0": 3.87, "-1": 4.83, "-2": 6.18, "-3": 8.01}, "formation_energy_with_fermi_level_in_mid_gap_eV": 3.63, "growth_for_these_energies": {"favours_the_defect": "most", "chemical_potentials_from_elements_at_0_K_eV": {"In": -0.76}, "in_equilibrium_with": ["the phases into which the crystal would decompose, in its place", "elemental P", "solid InP from the Materials Project"]}, "opposite_growth": {"chemical_potentials_from_elements_at_0_K_eV": {"In": 0.0}, "in_equilibrium_with": ["the phases into which the crystal would decompose, in its place", "elemental In"], "adds_to_formation_energy_eV": 0.76}, "unpaired_electrons": {"+3": 0, "0": 3, "-1": 2, "-2": 1, "-3": 0}, "capture_of_a_carrier": {"charge_before": 3, "captures": "electron", "zero_phonon_line_eV": 1.44, "relaxation_energy_eV": 0.24, "mean_phonon_energy_meV": 19, "huang_rhys_factor": 12.4, "classical_barrier_to_nonradiative_capture_eV": 1.54, "emission_peak_if_radiative_eV": 1.21, "emission_width_at_300_K_eV": 0.27}}, "structure": {"cell": {"a": 5.58}, "sites": [["In", "1a", 0, 0, 0], ["Al", "3c", 0, 0.5, 0.5], ["P", "4e", 0.261, 0.261, 0.261]], "relaxed_in": "r²SCAN", "starting_structure": "an ordered model of a disordered alloy, made by putting other elements into a structure from the Materials Project or the Crystallography Open Database and relaxing it with the learned potential PET-OMat"}, "ground_state": {"method": "r²SCAN", "program": "our DFT code", "energy_above_hull_meV_per_atom": 12, "magnetic_order": "none"}, "notes_on_the_results": {"notes": ["Charges from +3 to −3 were calculated, in a supercell of 48 atoms whose images lie 9.7 Å apart. There, at one mean-value k-point, away from Γ, VASP relaxed 42 defect structures with PBEsol, and then, with r²SCAN, the best at each charge that the defect held. A relaxation stops, often at its first step in the second functional, once it is predicted to gain under 4 meV more in the first or 8 meV in the second, and that gain is counted. One that runs out of steps may have up to 50 meV left. The size correction (after Kumagai and Oba) uses a static permittivity of 10.2.", "Aligned by the mean electrostatic potential, HSE06's valence-band top lies 0.30 eV below r²SCAN's, and its conduction-band bottom 0.05 eV above r²SCAN's, whose gap is 2.06 eV with the supercell's settings. Unless it is said below, a deep level stays put while those edges move, so its depth changes by that edge's shift.", "With r²SCAN, VASP also relaxed the states that are stable or nearly so in a larger supercell, of 96 atoms whose images lie 13.7 Å apart, and corrected them likewise. That changed their energies by +0.14 eV at +3, −0.01 eV at +2, −0.17 eV at +1, −0.05 eV at 0, −0.11 eV at −1, −0.10 eV at −2, −0.08 eV at −2 with the hole trapped and −0.06 eV at −3. The results include those changes, while the structures, the relaxation that follows a capture and any other state's energy are the first cell's. Counting from the valence-band top, the first cell alone gave (+3/0) at 0.96 eV; (0/−1) at 1.02 eV; (−1/−2) unsettled at 1.33 eV; (−2/−3) at 1.80 eV. A still larger cell might move the formation energy by up to as much again, either way.", "The level (+3/0) takes more than one electron at once, but there the charge +2 lies 0.07 eV higher and +1 lies 0.06 eV higher, so near that a negative U isn't shown. The level (−1/−2) isn't settled, since if the localised hole comes out too deep, it comes out too near the valence band. The crossing (−1/−3) doesn't depend on that, and lies 1.59 eV above the valence-band top. At the level (−2/−3) the hole is localised on a single P (one with 3 Al neighbours). Its energy is taken from the orbital that it empties, in the distorted cell with that orbital filled, since r²SCAN would spread it out, and moves with the valence-band top from r²SCAN to HSE06.", "At a charge of −3, its 4 nearest P (at first 2.52 Å away) move about 0.25 Å inwards. At a charge of −1, with two unpaired electrons and 56% of the atoms' spin on two P, its 4 nearest P (at first 2.52 Å away) move about 0.15 Å inwards. At a charge of 0, with three unpaired electrons and 76% of the atoms' spin on four P, its 4 nearest P (at first 2.52 Å away) move about 0.1 Å inwards. At a charge of +3, one P atom nearby moves 2.5 Å, into the empty site, and then has 3 P at 2.26 Å. At a charge of −2 the defect has the localised hole. 60% of its orbital is on one P, with 6% on another P nearby. The first P's 3 bonds to Al, of 2.35 Å, lengthen by 0.03 Å. The P moves 0.24 Å relative to those neighbours.", "At a charge of +1 it or the atoms near it can rearrange, but the best such structure that was found misses being stable by 0.06 eV where it comes nearest: one P atom nearby moves 2.5 Å, into the empty site, and then has 3 P at 2.28 Å.", "These energies put the crystal 12 meV per atom above its competing phases of other formulas, which is within the functional's error, so it is taken as level with them, which narrows the chemical potentials' range or fixes them.", "At a charge of +3 the defect can capture an electron from the conduction-band bottom, which frees 1.44 eV. The atoms then move, by 3.0 amu^½ Å in mass-weighted distance, and give 0.24 eV to phonons, so the emission peaks at 1.21 eV. By the forces that set off that motion, the phonons' mean energy is 19 meV, and so the Huang–Rhys factor is 12. That makes the band 0.16 eV wide at half its height in the cold, and 0.27 eV at 300 K. The two states' parabolas cross 1.5 eV up, which is the classical barrier to capture without light. Any error in HSE06's gap passes into these energies. This capture is at the level (+3/+2), 0.97 eV above the valence-band top and 1.44 eV below the conduction-band bottom. That isn't among the levels above, since the state at a charge of +2 misses being stable by 0.07 eV where it comes nearest. In that state, with one unpaired electron and 38% of the atoms' spin on two Al, one P atom nearby moves 2.5 Å, into the empty site, and then has 3 P at 2.28 Å. Stiff modes rule the phonons' mean energy, so the Huang–Rhys factor is a lower bound. In our tests in GaN, this method's emission peaks were 0.15 to 0.9 eV too low.", "These numbers aren't settled, and are only for information. Counted from the valence-band top, the runs put the level (−1/−2) at 1.35 eV.", "The size correction reaches 2.5 eV in the first supercell, so the energy at a charge of −3 is less sure. The charge −2 is stable by only 0.24 eV, which is within this method's error, so it may not be stable at all. Each charge's spin was chosen at a k-point that splits degenerate levels, and in PBEsol unless another came close there, so a higher one may be the true one. At a charge of +3 it has in effect become P on In's site beside a vacancy of P. No barrier to that change was calculated, so a plain vacancy may persist, with other levels. Only the nearest neighbours are listed, so longer bonds may be left out. HSE06 often makes so wide a gap too narrow, by a few tenths of an eV or, in the widest, by over 2 eV, so levels may lie further from one edge or both than is given, and one just inside the true gap may be missed. The edges' error also passes into the formation energies of charged states, and of those with a shallow or localised carrier."]}, "run_times": {"this_property": ["Our DFT code, r²SCAN single point (8 atoms, 54 k-points): 6 s on 4 vCPUs (AMD EPYC).", "Our DFT code, HSE06 single point (8 atoms, 54 k-points): 10 s on 16 vCPUs (AMD EPYC).", "Our DFT code, r²SCAN single point with band energies (8 atoms, 108 k-points, bands at 4 k-points): 5 s on 4 vCPUs (AMD EPYC).", "Our DFT code, r²SCAN DFPT Γ-point phonons, permittivity and Born charges with their ground state (8 atoms, 5×5×5 k-mesh, further k-points of its own for the field's response): 13 s on 16 vCPUs (AMD EPYC).", "pydefect, finite-size charge corrections, 57 runs: 2 to 3 s each on 4 vCPUs, summing to 2.3 min.", "Its runs, timed or not, include those on the perfect crystal, and any on an element, but not those behind its hull of competing phases."]}}